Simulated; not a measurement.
{"material": "amorphous Si₆₀B₃₂Zr₈ oxide", "family": "silicate glasses and oxynitrides", "design": {"base": "Si", "second": "B", "second_percent": 32, "third": "Zr", "third_percent": 8, "fourth": null, "fourth_percent": 0, "nitrogen": 0}, "nominal_atomic_percent": {"B": 11.27, "O": 64.79, "Si": 21.13, "Zr": 2.82}, "method": "One cell of this glass, which learned potentials quenched from the melt and DFT then relaxed. One cell's values scatter about the glass's. Springs kept the hot anions from pairing. So fast a quench leaves more disorder than a real glass has, and the composition may really crystallise or unmix. VASP then calculated the cells in r²SCAN+rVV10 at one k-point, without spin. A learned potential proposes how the ions follow a strain or a field, and directions in which it slides are pinned. That can leave one cell's modulus a fifth too high. The moduli are Voigt's averages, an upper bound. Neighbours are counted within 1.32 times the cation's usual distance to its three nearest anions, and their means are over the cations. The mean bond length averages each kind of bond's median. The formation energy is from the elements' crystals and molecules, with no correction. The electrons' responses are plain r²SCAN's. The spectrum is of independent electrons on a finer mesh, with the empty bands raised by HSE06's shift. Tauc's line is fitted where α is 30,000 to 100,000 per cm, and no gap is given where it ends well below the cells' lowest transitions. The index is at 633 nm, from ε∞ in a finite field, with that spectrum's dispersion.", "check_against_measurements": {"summary": "Against measurements on dense films and bulk glasses of oxides and oxynitrides, this method's mean error, and its root-mean-square error in a change, were: density 1% low and 5% (45 cases); Young's modulus 18% low and 21% (29 cases); index 1% high and 3% (34 cases); dielectric constant κ 3% low and 37% (76 cases); Tauc gap 13% low and 23% (31 cases, and 1 with no value). Over amorphous materials of all sorts, they were 1% high and 2% for 50 bond lengths, and 1% high and 13% for 53 coordination numbers. No formation energy or thermal conductivity was compared.", "properties": {"density": {"bar": "met", "least_change_taken_as_resolved": "12%"}, "Young's modulus": {"bar": "missed, with an error in a change of 21% (23% among films), against a bar of 11% and 64% for predicting no change", "least_change_taken_as_resolved": "26%"}, "refractive index": {"bar": "missed, with an error in a change of 4.1% among films, against a bar of 3.5% and 19% for predicting no change", "least_change_taken_as_resolved": "7%"}, "dielectric constant κ": {"bar": "missed, with an error in a change of 37% (45% among films), against a bar of 15% and 90% for predicting no change", "least_change_taken_as_resolved": "57%"}, "Tauc gap": {"bar": "missed, with an error in a change of 23%, against a bar of 9% and 39% for predicting no change", "least_change_taken_as_resolved": "26%"}, "mean bond length": {"bar": "missed, with an error in a change of 2.7% among films, against a bar of 2% and 22% for predicting no change", "least_change_taken_as_resolved": "4%"}, "mean coordination number": {"bar": "missed, with an error in a change of 13% (15% among films), against a bar of 10% and 69% for predicting no change", "least_change_taken_as_resolved": "17%"}}}, "atoms_in_the_cell": {"B": 12, "O": 66, "Si": 21, "Zr": 3}, "density_g_per_cm3": 2.382, "youngs_modulus_gpa": 39.138, "mean_coordination": 3.722, "mean_bond_length_angstrom": 1.589, "formation_energy_ev_per_atom": -2.891, "bulk_modulus_gpa": 26.842, "shear_modulus_gpa": 15.568, "failures": [], "structure_from_the_learned_potential": {"cubic_cell_side_angstrom": 11.166, "positions_angstrom": {"B": [[8.147, 9.321, 3.914], [3.275, 0.6, 11.158], [6.031, 9.782, 10.804], [7.779, 2.145, 6.213], [5.776, 4.442, 8.454], [10.107, 2.35, 9.467], [5.161, 0.418, 9.626], [3.23, 4.173, 3.162], [8.239, 10.476, 0.57], [5.111, 8.497, 7.214], [10.766, 6.355, 3.93], [1.539, 1.818, 1.042]], "O": [[4.732, 1.574, 5.901], [11.027, 6.402, 5.244], [5.338, 3.476, 7.612], [0.816, 4.569, 6.766], [2.5, 6.398, 5.817], [4.312, 6.436, 10.434], [2.667, 8.426, 9.883], [1.988, 3.86, 2.582], [9.294, 7.588, 7.295], [0.52, 1.461, 1.908], [2.778, 1.252, 1.09], [10.226, 7.737, 9.737], [0.619, 9.214, 0.112], [0.276, 10.857, 3.832], [10.159, 5.353, 8.528], [6.983, 9.965, 0.583], [7.848, 3.587, 1.214], [9.74, 3.261, 10.381], [4.983, 5.702, 5.605], [7.156, 3.126, 5.478], [0.689, 9.999, 8.807], [0.687, 0.221, 6.349], [8.078, 8.601, 2.753], [9.488, 6.564, 3.509], [4.325, 9.373, 6.549], [6.946, 4.701, 3.401], [9.093, 1.803, 5.923], [9.201, 10.191, 7.272], [10.741, 2.736, 8.266], [7.766, 6.259, 1.495], [10.579, 4.046, 1.978], [4.1, 7.873, 4.358], [0.613, 6.133, 3.037], [1.195, 2.695, 0.048], [4.882, 8.159, 8.509], [2.45, 10.983, 10.413], [7.586, 5.748, 5.732], [9.953, 1.03, 9.639], [8.324, 8.729, 5.118], [6.217, 5.631, 7.974], [5.542, 4.947, 1.143], [8.919, 1.897, 3.241], [0.092, 2.286, 4.36], [6.057, 10.559, 9.653], [4.148, 3.25, 3.375], [1.405, 4.389, 9.257], [4.464, 10.467, 4.087], [1.22, 5.3, 0.555], [2.446, 1.192, 3.841], [7.08, 1.522, 7.183], [8.056, 10.679, 3.843], [3.404, 5.506, 3.479], [6.286, 1.268, 2.945], [4.841, 1.073, 8.501], [8.442, 0.494, 1.32], [3.435, 4.058, 10.962], [9.253, 9.856, 11.102], [10.846, 9.043, 5.634], [0.68, 7.055, 7.637], [5.066, 8.853, 11.012], [4.573, 0.767, 10.831], [6.141, 7.849, 6.573], [9.326, 4.088, 4.607], [9.95, 7.654, 1.173], [5.754, 4.264, 9.808], [2.183, 9.487, 5.106]], "Si": [[5.463, 1.904, 7.266], [0.916, 1.149, 3.519], [6.238, 6.243, 6.473], [1.022, 6.136, 6.328], [3.797, 9.348, 4.983], [7.013, 4.847, 1.796], [0.174, 4.273, 8.213], [7.761, 0.749, 2.861], [9.705, 2.519, 4.568], [3.754, 6.362, 4.783], [10.301, 8.603, 11.097], [9.381, 8.885, 6.326], [1.848, 4.146, 10.772], [10.361, 6.962, 8.333], [7.749, 4.482, 4.765], [8.802, 7.248, 2.224], [4.211, 7.964, 9.942], [4.78, 4.959, 10.891], [0.757, 10.191, 5.253], [0.811, 4.868, 2.071], [1.619, 9.638, 10.068]], "Zr": [[4.459, 1.333, 3.97], [9.553, 2.675, 1.092], [10.662, 0.121, 7.93]]}}, "structure_relaxed_by_dft": {"cubic_cell_side_angstrom": 11.263, "positions_angstrom": {"B": [[8.229, 9.389, 3.905], [3.269, 0.598, 0.016], [6.149, 9.884, 10.841], [7.789, 2.155, 6.27], [5.817, 4.479, 8.526], [10.154, 2.31, 9.48], [5.163, 0.432, 9.692], [3.281, 4.193, 3.207], [8.376, 10.598, 0.582], [5.152, 8.545, 7.261], [10.912, 6.441, 3.943], [1.587, 1.859, 1.094]], "O": [[4.721, 1.623, 5.952], [11.144, 6.411, 5.267], [5.378, 3.49, 7.71], [0.818, 4.675, 6.914], [2.505, 6.447, 5.867], [4.386, 6.519, 10.522], [2.778, 8.551, 9.992], [2.021, 3.92, 2.645], [9.384, 7.559, 7.265], [0.546, 1.536, 1.962], [2.804, 1.239, 1.144], [10.247, 7.959, 9.726], [0.665, 9.196, 0.085], [0.304, 10.934, 3.806], [10.319, 5.489, 8.743], [7.145, 10.049, 0.48], [7.937, 3.682, 1.278], [9.872, 2.999, 10.607], [5.002, 5.789, 5.69], [7.187, 3.166, 5.549], [0.753, 10.043, 8.886], [0.618, 0.146, 6.335], [8.234, 8.719, 2.713], [9.646, 6.681, 3.497], [4.342, 9.394, 6.583], [6.972, 4.736, 3.451], [9.108, 1.806, 5.979], [9.246, 10.132, 7.271], [10.822, 2.894, 8.403], [7.832, 6.336, 1.584], [10.716, 4.135, 2.044], [4.087, 7.93, 4.393], [0.678, 6.231, 3.058], [1.297, 2.742, 0.091], [4.932, 8.222, 8.562], [2.4, 11.086, 10.575], [7.624, 5.793, 5.761], [9.863, 1.003, 9.361], [8.366, 8.745, 5.093], [6.28, 5.654, 8.016], [5.624, 5.031, 1.145], [8.956, 1.895, 3.304], [0.025, 2.259, 4.417], [6.099, 10.706, 9.727], [4.194, 3.244, 3.367], [1.461, 4.463, 9.404], [4.45, 10.56, 4.156], [1.28, 5.353, 0.601], [2.435, 1.239, 3.925], [7.067, 1.516, 7.213], [8.109, 10.75, 3.88], [3.477, 5.516, 3.558], [6.323, 1.242, 3.016], [4.833, 1.08, 8.56], [8.495, 0.51, 1.373], [3.505, 4.146, 11.104], [9.468, 10.039, 0.015], [10.893, 9.074, 5.566], [0.664, 7.182, 7.663], [5.211, 8.927, 11.056], [4.553, 0.76, 10.894], [6.205, 7.904, 6.634], [9.36, 4.099, 4.641], [10.002, 7.688, 1.072], [5.794, 4.341, 9.889], [2.17, 9.539, 5.142]], "Si": [[5.459, 1.921, 7.331], [0.908, 1.167, 3.57], [6.29, 6.296, 6.527], [1.021, 6.209, 6.388], [3.789, 9.406, 5.028], [7.071, 4.927, 1.849], [0.209, 4.384, 8.382], [7.805, 0.732, 2.907], [9.74, 2.523, 4.641], [3.77, 6.416, 4.846], [10.403, 8.703, 11.159], [9.439, 8.857, 6.288], [1.914, 4.198, 10.914], [10.451, 7.078, 8.389], [7.78, 4.506, 4.815], [8.922, 7.333, 2.213], [4.308, 8.047, 10.02], [4.849, 5.042, 10.993], [0.729, 10.225, 5.227], [0.86, 4.943, 2.117], [1.667, 9.705, 10.17]], "Zr": [[4.465, 1.336, 4.02], [9.627, 2.743, 1.254], [10.734, 11.193, 7.929]]}}, "run_times": ["melt and quench on the learned potential PET-MAD-S 1.6, 6 runs (97 to 102 atoms): 7,057 to 8,388 s each on 4 vCPUs (AMD EPYC).", "r²SCAN+rVV10 relaxation in VASP, 6 runs (97 to 102 atoms): 224 to 843 s each on 16 vCPUs (AMD EPYC, Intel Xeon).", "r²SCAN response to a field in VASP, 4 runs (97 to 102 atoms): 838 to 1,866 s each on 16 vCPUs (AMD EPYC, Intel Xeon).", "r²SCAN response to a field in VASP (again, by damped steps, as the Born charges had missed their sum rule), 3 runs (97 to 102 atoms): 1,143 to 3,081 s each on 16 vCPUs (AMD EPYC, Intel Xeon).", "r²SCAN+rVV10 force constants in VASP, 4 runs (97 to 102 atoms): 421 to 602 s each on 16 vCPUs (AMD EPYC, Intel Xeon).", "r²SCAN+rVV10 elastic constants in VASP, 6 runs (97 to 102 atoms): 674 to 1,659 s each on 16 vCPUs (AMD EPYC, Intel Xeon).", "HSE06 levels in VASP, 4 runs (97 to 102 atoms): 124 to 231 s each on 16 vCPUs (AMD EPYC, Intel Xeon).", "r²SCAN optical spectrum in VASP, 4 runs (97 to 102 atoms): 427 to 727 s each on 16 vCPUs (AMD EPYC, Intel Xeon)."]}